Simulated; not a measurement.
{"pair": "H–Ti", "atomic_numbers": [1, 22], "series": ["Short-range repulsion between H and another atom", "Short-range repulsion between Ti and another atom"], "about": "The energy of two neutral atoms as they're pushed together, over that of the separate atoms in the same method. It sets how an ion scatters and slows in plasma etching, sputtering and implantation. Each value is that of the lowest electronic state found with the nuclei at rest. A real collision can be too fast to stay in that state, and can eject electrons, and in a solid the neighbours change the last few eV.", "method": "All-electron calculations in PySCF, spin-unrestricted, with scalar relativity (spin-free X2C), Gaussian nuclei, density fitting and no spin–orbit coupling. The basis is Dyall's uncontracted all-electron triple-zeta one, to which we added even-tempered diffuse functions, and d and f functions in its gaps. It has no counterpoise correction. Of the functionals, r²SCAN is the main one, and only ωB97M-V has a term for dispersion.", "search": "At each distance r²SCAN searched the spins and the numbers of filled σ, π, δ and φ orbitals, in the like double-zeta basis, with real orbitals and the symmetry C2v. It moved one electron at a time, tried the neighbouring distances' configurations and orbitals, and tried opposite spins on the two atoms. The other methods ranked up to twelve of its configurations within 2 eV of its lowest, in that basis. Its own lowest few and each of theirs were then run in the triple-zeta basis, where each method gives its lowest. They all start from r²SCAN's orbitals, so they can miss a state that it puts higher or lacks, as where Hartree–Fock would part the two spins further, or slide into another of the same symmetry. No solution's stability was tested, so one may be a saddle point, and too high. For each free atom, up to eight within 2 eV were run in every method. A d-block atom was also run from every high-spin filling of its s and d orbitals, and of their hybrids. Under about 100 eV, Hartree–Fock then made a like search of its own for the pair, and gives the lower of its two results. MP2 and CCSD(T) weren't run on that search's states.", "correlated_methods": "CCSD(T) is unrestricted MP2 in the triple-zeta basis, plus the difference between CCSD(T) and MP2 in the double-zeta one, without its highest empty orbitals. For the pair it's the lowest over the configurations that are lowest in r²SCAN, ωB97M-V or MP2. A run with an amplitude over 0.6 has broken down, and isn't counted, for the pair or for an atom. CCSD(T) also needs the same Hartree–Fock determinant in both bases. So under 100 eV it isn't given where a jump in the difference between their MP2 correlation energies suggests otherwise, as at about 0.2% of points. MP2 and CCSD(T) correlate all 23 electrons.", "formulas": "ZBL, Kr–C and Molière aren't calculations of this pair. They're the general screened Coulomb formulas that simulators of sputtering and implantation use, with the last two on Firsov's screening length, as in SDTrimSP's manual (Mutzke et al., report IPP 2019-02).", "numerical_checks": "A sample of 89 pairs was searched again, about twice as widely. Atoms with open d shells are the hardest to search, and there is one such atom in 39 of those pairs, and two in 14. Of the sample's 1845 distances, the second search was over 0.05 eV lower at 5 (at worst by 0.08 eV, for Mg–La at 2.2 Å, or 4% of its energy of 2.11 eV), and the first at 4 (at worst by 0.12 eV, for Br–Zr at 2 Å, or 7.1% of its energy of -1.67 eV). At 24 test geometries of 12 pairs, a much finer grid, exact integrals on the same density, and dropping fewer nearly dependent functions each moved r²SCAN's repulsion by at most 0.004 eV, and at most 0.7%.", "lab_check": "This sort of pair hasn't been checked against measurements, which we have only for pairs of noble gases. Pairs of noble gases missed our check against 26 curves of 14 pairs, which were fitted to the scattering of fast beams between 1954 and 1974, and mostly come from one review (Leonas, Sov. Phys. Usp. 15, 266 (1973)). At the middles of those curves, from 0.4 to 78 eV, r²SCAN's closest approach is off by a mean 5.4% (the mark was 5%, the signed mean is +3.7% and the worst 13%), CCSD(T)'s by 5.4% and the ZBL formula's by 9.7%. In its changes between pairs, of a mean 0.61 Å, r²SCAN is off by 21% (the mark was a third), with the right sign in 219 of the 222 over 0.1 Å.", "doubts": ["CCSD(T) puts the free Ti atom's configuration that is lowest in r²SCAN 0.9 eV over another. So the two methods' curves end in unlike atoms, and r²SCAN's last few eV are less sure, as are the formulas' errors against them.", "Some of these results are doubtful; see the notes after them."], "free_atoms_in_r²SCAN": {"H": {"spin": 1, "highest_filled_level_eV": -8.03}, "Ti": {"spin": 4, "highest_filled_level_eV": -2.77, "spin_in_other_methods": {"PBE0": 2, "ωB97M-V": 2, "Hartree–Fock": 2, "MP2": 2, "CCSD(T)": 2}}}, "energies_eV": [{"distance_Å": 0.05, "r²SCAN": 4496.1, "LDA": 4495.7, "PBE0": 4496.2, "ωB97M-V": 4497.1, "Hartree–Fock": 4498.8, "MP2": 4496.9, "CCSD(T)": 4497.4, "ZBL": 4514.2, "Kr–C": 4624.1, "Molière": 4401.5}, {"distance_Å": 0.07, "r²SCAN": 2868.5, "LDA": 2868.0, "PBE0": 2868.6, "ωB97M-V": 2869.4, "Hartree–Fock": 2871.1, "MP2": 2869.3, "CCSD(T)": 2869.7, "ZBL": 2870.2, "Kr–C": 2948.9, "Molière": 2804.6}, {"distance_Å": 0.1, "r²SCAN": 1711.4, "LDA": 1710.9, "PBE0": 1711.5, "ωB97M-V": 1712.2, "Hartree–Fock": 1713.8, "MP2": 1712.0, "CCSD(T)": 1712.5, "ZBL": 1711.5, "Kr–C": 1761.9, "Molière": 1679.6}, {"distance_Å": 0.125, "r²SCAN": 1213.0, "LDA": 1212.4, "PBE0": 1213.0, "ωB97M-V": 1213.6, "Hartree–Fock": 1215.3, "MP2": 1213.5, "CCSD(T)": 1214.0, "ZBL": 1209.9, "Kr–C": 1247.0, "Molière": 1191.2}, {"distance_Å": 0.15, "r²SCAN": 906.3, "LDA": 905.5, "PBE0": 906.3, "ωB97M-V": 906.9, "Hartree–Fock": 908.6, "MP2": 906.8, "CCSD(T)": 907.2, "ZBL": 896.9, "Kr–C": 926.1, "Molière": 886.1}, {"distance_Å": 0.2, "r²SCAN": 560.6, "LDA": 558.9, "PBE0": 560.2, "ωB97M-V": 560.6, "Hartree–Fock": 563.0, "MP2": 560.6, "CCSD(T)": 560.9, "ZBL": 540.4, "Kr–C": 561.8, "Molière": 538.8}, {"distance_Å": 0.25, "r²SCAN": 372.6, "LDA": 371.0, "PBE0": 372.2, "ωB97M-V": 372.6, "Hartree–Fock": 375.1, "MP2": 372.7, "CCSD(T)": 373.0, "ZBL": 352.3, "Kr–C": 370.4, "Molière": 356.8}, {"distance_Å": 0.3, "r²SCAN": 256.3, "LDA": 254.8, "PBE0": 255.9, "ωB97M-V": 256.3, "Hartree–Fock": 258.6, "MP2": 256.4, "CCSD(T)": 256.7, "ZBL": 241.9, "Kr–C": 257.8, "Molière": 250.5}, {"distance_Å": 0.35, "r²SCAN": 179.8, "LDA": 178.5, "PBE0": 179.5, "ωB97M-V": 179.7, "Hartree–Fock": 181.9, "MP2": 179.9, "CCSD(T)": 180.1, "ZBL": 172.4, "Kr–C": 186.5, "Molière": 183.7}, {"distance_Å": 0.4, "r²SCAN": 128.1, "LDA": 127.0, "PBE0": 127.8, "ωB97M-V": 128.1, "Hartree–Fock": 130.0, "MP2": 128.2, "CCSD(T)": 128.5, "ZBL": 126.5, "Kr–C": 138.7, "Molière": 139.2}, {"distance_Å": 0.45, "r²SCAN": 92.81, "LDA": 91.7, "PBE0": 92.51, "ωB97M-V": 92.69, "Hartree–Fock": 94.52, "MP2": 92.9, "CCSD(T)": 92.92, "ZBL": 94.95, "Kr–C": 105.5, "Molière": 108.2}, {"distance_Å": 0.5, "r²SCAN": 68.33, "LDA": 67.25, "PBE0": 68.02, "ωB97M-V": 68.07, "Hartree–Fock": 69.86, "MP2": 68.39, "CCSD(T)": 68.29, "ZBL": 72.67, "Kr–C": 81.71, "Molière": 85.8}, {"distance_Å": 0.6, "r²SCAN": 38.88, "LDA": 37.79, "PBE0": 38.5, "ωB97M-V": 38.34, "Hartree–Fock": 40.12, "MP2": 38.62, "CCSD(T)": 38.55, "ZBL": 44.58, "Kr–C": 51.08, "Molière": 56.47}, {"distance_Å": 0.7, "r²SCAN": 23.26, "LDA": 22.13, "PBE0": 22.77, "ωB97M-V": 22.64, "Hartree–Fock": 24.5, "MP2": 22.89, "CCSD(T)": 22.85, "ZBL": 28.71, "Kr–C": 33.34, "Molière": 38.78}, {"distance_Å": 0.8, "r²SCAN": 14.23, "LDA": 13.07, "PBE0": 13.8, "ωB97M-V": 13.71, "Hartree–Fock": 15.68, "MP2": 13.92, "CCSD(T)": 13.91, "ZBL": 19.19, "Kr–C": 22.52, "Molière": 27.4}, {"distance_Å": 0.9, "r²SCAN": 8.57, "LDA": 7.478, "PBE0": 8.298, "ωB97M-V": 8.228, "Hartree–Fock": 10.29, "MP2": 8.418, "CCSD(T)": 8.418, "ZBL": 13.21, "Kr–C": 15.63, "Molière": 19.75}, {"distance_Å": 1.0, "r²SCAN": 4.732, "LDA": 3.808, "PBE0": 4.698, "ωB97M-V": 4.666, "Hartree–Fock": 6.717, "MP2": 4.868, "CCSD(T)": 4.849, "ZBL": 9.299, "Kr–C": 11.1, "Molière": 14.45}, {"distance_Å": 1.1, "r²SCAN": 2.108, "LDA": 1.349, "PBE0": 2.184, "ωB97M-V": 2.241, "Hartree–Fock": 4.176, "MP2": 2.632, "CCSD(T)": 2.458, "ZBL": 6.672, "Kr–C": 8.03, "Molière": 10.7}, {"distance_Å": 1.2, "r²SCAN": 0.304, "LDA": -0.319, "PBE0": 0.385, "ωB97M-V": 0.54, "Hartree–Fock": 2.228, "MP2": 0.907, "CCSD(T)": 0.816, "ZBL": 4.864, "Kr–C": 5.902, "Molière": 7.988}, {"distance_Å": 1.3, "r²SCAN": -0.915, "LDA": -1.49, "PBE0": -0.834, "ωB97M-V": -0.588, "Hartree–Fock": 0.783, "MP2": -0.225, "CCSD(T)": -0.327, "ZBL": 3.593, "Kr–C": 4.395, "Molière": 6.009}, {"distance_Å": 1.4, "r²SCAN": -1.713, "LDA": -2.246, "PBE0": -1.634, "ωB97M-V": -1.33, "Hartree–Fock": -0.229, "MP2": -1.003, "CCSD(T)": -1.07, "ZBL": 2.685, "Kr–C": 3.309, "Molière": 4.549}], "closest_approach": {"about": "The turning point of a head-on collision with that energy in the centre-of-mass frame, by interpolating each method's energies.", "values": [{"energy_eV": 1, "distance_Å": {"r²SCAN": 1.157, "LDA": 1.118, "PBE0": 1.161, "ωB97M-V": 1.169, "Hartree–Fock": 1.284, "MP2": 1.193, "CCSD(T)": 1.187, "ZBL": 1.768, "Kr–C": 1.856, "Molière": 1.974}, "formulas'_errors_in_%_of_r²SCAN's_distance": {"ZBL": 52.8, "Kr–C": 60.5, "Molière": 70.6}, "of_the_methods_but_Hartree–Fock": {"spread_in_%_of_r²SCAN's_distance": 6.5, "against_ZBL": "all stop the atoms closer together"}}, {"energy_eV": 3, "distance_Å": {"r²SCAN": 1.062, "LDA": 1.029, "PBE0": 1.064, "ωB97M-V": 1.065, "Hartree–Fock": 1.157, "MP2": 1.082, "CCSD(T)": 1.074, "ZBL": 1.362, "Kr–C": 1.435, "Molière": 1.553}, "formulas'_errors_in_%_of_r²SCAN's_distance": {"ZBL": 28.2, "Kr–C": 35.2, "Molière": 46.3}, "of_the_methods_but_Hartree–Fock": {"spread_in_%_of_r²SCAN's_distance": 5.0, "against_ZBL": "all stop the atoms closer together"}}, {"energy_eV": 10, "distance_Å": {"r²SCAN": 0.871, "LDA": 0.849, "PBE0": 0.864, "ωB97M-V": 0.863, "Hartree–Fock": 0.907, "MP2": 0.866, "CCSD(T)": 0.866, "ZBL": 0.979, "Kr–C": 1.032, "Molière": 1.123}, "formulas'_errors_in_%_of_r²SCAN's_distance": {"ZBL": 12.4, "Kr–C": 18.5, "Molière": 29.0}, "of_the_methods_but_Hartree–Fock": {"spread_in_%_of_r²SCAN's_distance": 2.4, "against_ZBL": "all stop the atoms closer together"}}, {"energy_eV": 30, "distance_Å": {"r²SCAN": 0.65, "LDA": 0.643, "PBE0": 0.647, "ωB97M-V": 0.646, "Hartree–Fock": 0.658, "MP2": 0.647, "CCSD(T)": 0.647, "ZBL": 0.69, "Kr–C": 0.726, "Molière": 0.773}, "formulas'_errors_in_%_of_r²SCAN's_distance": {"ZBL": 6.2, "Kr–C": 11.8, "Molière": 19.0}, "of_the_methods_but_Hartree–Fock": {"spread_in_%_of_r²SCAN's_distance": 1.1, "against_ZBL": "all stop the atoms closer together"}}, {"energy_eV": 100, "distance_Å": {"r²SCAN": 0.4382, "LDA": 0.4364, "PBE0": 0.4377, "ωB97M-V": 0.438, "Hartree–Fock": 0.441, "MP2": 0.4383, "CCSD(T)": 0.4384, "ZBL": 0.4407, "Kr–C": 0.4603, "Molière": 0.4665}, "formulas'_errors_in_%_of_r²SCAN's_distance": {"ZBL": 0.6, "Kr–C": 5.0, "Molière": 6.5}, "of_the_methods_but_Hartree–Fock": {"spread_in_%_of_r²SCAN's_distance": 0.5, "against_ZBL": "all stop the atoms closer together"}}, {"energy_eV": 300, "distance_Å": {"r²SCAN": 0.2785, "LDA": 0.2778, "PBE0": 0.2784, "ωB97M-V": 0.2785, "Hartree–Fock": 0.2796, "MP2": 0.2786, "CCSD(T)": 0.2787, "ZBL": 0.2707, "Kr–C": 0.2783, "Molière": 0.2736}, "formulas'_errors_in_%_of_r²SCAN's_distance": {"ZBL": -2.8, "Kr–C": -0.1, "Molière": -1.8}, "of_the_methods_but_Hartree–Fock": {"spread_in_%_of_r²SCAN's_distance": 0.3, "against_ZBL": "all stop the atoms farther apart"}}, {"energy_eV": 1000, "distance_Å": {"r²SCAN": 0.1412, "LDA": 0.1411, "PBE0": 0.1412, "ωB97M-V": 0.1412, "Hartree–Fock": 0.1414, "MP2": 0.1412, "CCSD(T)": 0.1412, "ZBL": 0.1405, "Kr–C": 0.1432, "Molière": 0.1394}, "formulas'_errors_in_%_of_r²SCAN's_distance": {"ZBL": -0.4, "Kr–C": 1.5, "Molière": -1.3}, "of_the_methods_but_Hartree–Fock": {"spread_in_%_of_r²SCAN's_distance": 0.1, "against_ZBL": "all stop the atoms farther apart"}}, {"energy_eV": 3000, "distance_Å": {"r²SCAN": 0.0678, "LDA": 0.0678, "PBE0": 0.0678, "ωB97M-V": 0.0678, "Hartree–Fock": 0.0678, "MP2": 0.0678, "CCSD(T)": 0.0678, "ZBL": 0.0678, "Kr–C": 0.0691, "Molière": 0.0667}, "formulas'_errors_in_%_of_r²SCAN's_distance": {"ZBL": 0.1, "Kr–C": 2.0, "Molière": -1.6}, "of_the_methods_but_Hartree–Fock": {"spread_in_%_of_r²SCAN's_distance": 0.0, "against_ZBL": "all stop the atoms closer together"}}]}, "momentum_transfer_cross_section": {"about": "The classical scattering integral of 1 − cos θ over the impact area, at that energy in the centre-of-mass frame, by our own quadrature. A calculated curve counts only where it's positive, so the pair's attraction is left out. The nuclear stopping is the energy that the moving atom loses to one at rest, integrated over the impact area, and so is that area times half its loss in a head-on collision. It's for the elements' mean masses, and leaves out electronic stopping.", "values": [{"energy_eV": 100, "area_Å²": {"r²SCAN": 0.8, "LDA": 0.791, "PBE0": 0.796, "ωB97M-V": 0.795, "Hartree–Fock": 0.81, "MP2": 0.797, "CCSD(T)": 0.797, "ZBL": 0.838, "Kr–C": 0.923, "Molière": 0.996}, "formulas'_errors_in_%_of_r²SCAN's_area": {"ZBL": 4.8, "Kr–C": 15.4, "Molière": 24.5}, "nuclear_stopping": {"H on Ti": {"energy_in_the_laboratory_eV": 102, "eV_Å²": {"r²SCAN": 3.3, "ZBL": 3.46}}, "Ti on H": {"energy_in_the_laboratory_eV": 4849, "eV_Å²": {"r²SCAN": 157.0, "ZBL": 164.0}}}}, {"energy_eV": 300, "area_Å²": {"r²SCAN": 0.355, "LDA": 0.353, "PBE0": 0.354, "ωB97M-V": 0.355, "Hartree–Fock": 0.358, "MP2": 0.355, "CCSD(T)": 0.355, "ZBL": 0.343, "Kr–C": 0.369, "Molière": 0.368}, "formulas'_errors_in_%_of_r²SCAN's_area": {"ZBL": -3.3, "Kr–C": 4.0, "Molière": 3.8}, "nuclear_stopping": {"H on Ti": {"energy_in_the_laboratory_eV": 306, "eV_Å²": {"r²SCAN": 4.39, "ZBL": 4.24}}, "Ti on H": {"energy_in_the_laboratory_eV": 14546, "eV_Å²": {"r²SCAN": 209.0, "ZBL": 202.0}}}}, {"energy_eV": 1000, "area_Å²": {"r²SCAN": 0.11, "LDA": 0.11, "PBE0": 0.11, "ωB97M-V": 0.11, "Hartree–Fock": 0.111, "MP2": 0.11, "CCSD(T)": 0.11, "ZBL": 0.106, "Kr–C": 0.111, "Molière": 0.107}, "formulas'_errors_in_%_of_r²SCAN's_area": {"ZBL": -3.9, "Kr–C": 0.8, "Molière": -3.3}, "nuclear_stopping": {"H on Ti": {"energy_in_the_laboratory_eV": 1021, "eV_Å²": {"r²SCAN": 4.54, "ZBL": 4.37}}, "Ti on H": {"energy_in_the_laboratory_eV": 48487, "eV_Å²": {"r²SCAN": 216.0, "ZBL": 207.0}}}}, {"energy_eV": 3000, "area_Å²": {"r²SCAN": 0.0295, "LDA": 0.0295, "PBE0": 0.0295, "ωB97M-V": 0.0295, "Hartree–Fock": 0.0296, "MP2": 0.0295, "CCSD(T)": 0.0296, "ZBL": 0.0292, "Kr–C": 0.0304, "Molière": 0.0286}, "formulas'_errors_in_%_of_r²SCAN's_area": {"ZBL": -1.2, "Kr–C": 2.8, "Molière": -3.1}, "nuclear_stopping": {"H on Ti": {"energy_in_the_laboratory_eV": 3063, "eV_Å²": {"r²SCAN": 3.65, "ZBL": 3.61}}, "Ti on H": {"energy_in_the_laboratory_eV": 145461, "eV_Å²": {"r²SCAN": 174.0, "ZBL": 171.0}}}}]}, "electronic_states": {"about": "In r²SCAN. The screening is the energy as a share of the bare nuclei's repulsion. The spin is the excess of electrons with one spin over those with the other, or 2S. Where S² is well over S(S + 1), the determinant mixes several spin states, and its spin needn't be the true ground state's. Other methods' spins are given where their lowest configuration's differs. A dipole is positive if the second atom's end is. The next configuration's energy is over the lowest's, and is given only where one that was run lies within 1 eV. It has to differ in its numbers of σ, π, δ or φ electrons, or of doubly filled orbitals.", "values": [{"distance_Å": 0.05, "screening": 0.71, "electrons": "12 σ, 10 π, 1 δ", "spin": 5, "S²": 8.75, "highest_filled_level_eV": -3.05, "dipole_D": 0.34, "next_configuration_eV": 0.18, "starts_tried": 19}, {"distance_Å": 0.07, "screening": 0.634, "electrons": "12 σ, 10 π, 1 δ", "spin": 5, "S²": 8.75, "highest_filled_level_eV": -3.23, "dipole_D": 0.46, "next_configuration_eV": 0.33, "starts_tried": 20}, {"distance_Å": 0.1, "screening": 0.54, "electrons": "12 σ, 10 π, 1 δ", "spin": 5, "S²": 8.75, "highest_filled_level_eV": -3.49, "dipole_D": 0.46, "next_configuration_eV": 0.59, "starts_tried": 20}, {"distance_Å": 0.125, "screening": 0.479, "electrons": "12 σ, 10 π, 1 δ", "spin": 5, "S²": 8.75, "highest_filled_level_eV": -3.58, "dipole_D": 0.36, "next_configuration_eV": 0.83, "starts_tried": 20}, {"distance_Å": 0.15, "screening": 0.429, "electrons": "12 σ, 10 π, 1 δ", "spin": 5, "S²": 8.75, "highest_filled_level_eV": -3.44, "dipole_D": 0.25, "starts_tried": 20}, {"distance_Å": 0.2, "screening": 0.354, "electrons": "13 σ, 10 π", "spin": 3, "S²": 3.75, "highest_filled_level_eV": -3.56, "dipole_D": 0.06, "spin_in_other_methods": {"Hartree–Fock": 5}, "next_configuration_eV": 0.03, "starts_tried": 19}, {"distance_Å": 0.25, "screening": 0.294, "electrons": "13 σ, 10 π", "spin": 3, "S²": 3.76, "highest_filled_level_eV": -3.32, "dipole_D": -0.07, "spin_in_other_methods": {"Hartree–Fock": 1}, "next_configuration_eV": 0.31, "starts_tried": 19}, {"distance_Å": 0.3, "screening": 0.243, "electrons": "13 σ, 10 π", "spin": 3, "S²": 3.76, "highest_filled_level_eV": -3.29, "dipole_D": -0.07, "spin_in_other_methods": {"Hartree–Fock": 1}, "next_configuration_eV": 0.49, "starts_tried": 16}, {"distance_Å": 0.35, "screening": 0.199, "electrons": "13 σ, 10 π", "spin": 3, "S²": 3.76, "highest_filled_level_eV": -3.29, "dipole_D": 0.01, "spin_in_other_methods": {"Hartree–Fock": 1}, "next_configuration_eV": 0.59, "starts_tried": 16}, {"distance_Å": 0.4, "screening": 0.162, "electrons": "13 σ, 10 π", "spin": 3, "S²": 3.76, "highest_filled_level_eV": -3.28, "dipole_D": 0.16, "spin_in_other_methods": {"Hartree–Fock": 1}, "next_configuration_eV": 0.56, "starts_tried": 16}, {"distance_Å": 0.45, "screening": 0.132, "electrons": "13 σ, 10 π", "spin": 3, "S²": 3.76, "highest_filled_level_eV": -3.23, "dipole_D": 0.35, "spin_in_other_methods": {"ωB97M-V": 1, "Hartree–Fock": 1, "CCSD(T)": 1}, "next_configuration_eV": 0.49, "starts_tried": 16}, {"distance_Å": 0.5, "screening": 0.108, "electrons": "13 σ, 10 π", "spin": 3, "S²": 3.76, "highest_filled_level_eV": -3.13, "dipole_D": 0.57, "spin_in_other_methods": {"ωB97M-V": 1, "Hartree–Fock": 1, "MP2": 1, "CCSD(T)": 1}, "next_configuration_eV": 0.39, "starts_tried": 20}, {"distance_Å": 0.6, "screening": 0.0736, "electrons": "13 σ, 10 π", "spin": 3, "S²": 3.75, "highest_filled_level_eV": -2.85, "dipole_D": 1.03, "spin_in_other_methods": {"PBE0": 1, "ωB97M-V": 1, "Hartree–Fock": 1, "MP2": 1, "CCSD(T)": 1}, "next_configuration_eV": 0.12, "starts_tried": 21}, {"distance_Å": 0.7, "screening": 0.0514, "electrons": "14 σ, 9 π", "spin": 1, "S²": 1.13, "highest_filled_level_eV": -4.35, "dipole_D": 1.22, "next_configuration_eV": 0.01, "starts_tried": 21}, {"distance_Å": 0.8, "screening": 0.0359, "electrons": "14 σ, 9 π", "spin": 1, "S²": 1.2, "highest_filled_level_eV": -4.3, "dipole_D": 1.26, "next_configuration_eV": 0.01, "starts_tried": 22}, {"distance_Å": 0.9, "screening": 0.0243, "electrons": "13 σ, 9 π, 1 δ", "spin": 3, "S²": 3.76, "highest_filled_level_eV": -2.77, "dipole_D": 1.24, "spin_in_other_methods": {"PBE0": 1, "ωB97M-V": 1, "Hartree–Fock": 1, "MP2": 1, "CCSD(T)": 1}, "next_configuration_eV": 0.02, "starts_tried": 23}, {"distance_Å": 1.0, "screening": 0.0149, "electrons": "13 σ, 9 π, 1 δ", "spin": 3, "S²": 3.76, "highest_filled_level_eV": -2.95, "dipole_D": 1.26, "spin_in_other_methods": {"PBE0": 1, "ωB97M-V": 1, "Hartree–Fock": 1, "MP2": 1, "CCSD(T)": 1}, "next_configuration_eV": 0.15, "starts_tried": 21}, {"distance_Å": 1.1, "screening": 0.00732, "electrons": "13 σ, 9 π, 1 δ", "spin": 3, "S²": 3.76, "highest_filled_level_eV": -3.11, "dipole_D": 1.3, "spin_in_other_methods": {"ωB97M-V": 1, "Hartree–Fock": 1, "MP2": 1, "CCSD(T)": 1}, "next_configuration_eV": 0.26, "starts_tried": 20}, {"distance_Å": 1.2, "screening": 0.00115, "electrons": "13 σ, 9 π, 1 δ", "spin": 3, "S²": 3.76, "highest_filled_level_eV": -3.19, "dipole_D": 1.39, "spin_in_other_methods": {"ωB97M-V": 1, "MP2": 1, "CCSD(T)": 1}, "next_configuration_eV": 0.33, "starts_tried": 24}, {"distance_Å": 1.3, "screening": -0.00376, "electrons": "13 σ, 9 π, 1 δ", "spin": 3, "S²": 3.76, "highest_filled_level_eV": -3.29, "dipole_D": 1.55, "spin_in_other_methods": {"ωB97M-V": 1, "CCSD(T)": 1}, "next_configuration_eV": 0.39, "starts_tried": 21}, {"distance_Å": 1.4, "screening": -0.00757, "electrons": "13 σ, 9 π, 1 δ", "spin": 3, "S²": 3.76, "highest_filled_level_eV": -3.39, "dipole_D": 1.74, "next_configuration_eV": 0.44, "starts_tried": 20}]}, "convergence_with_the_basis": [{"distance_Å": 0.07, "r²SCAN_eV": {"double_zeta": 2869.1, "triple_zeta": 2868.5, "quadruple_zeta": 2868.4}, "triple_over_quadruple_in_%": 0.0}, {"distance_Å": 0.3, "r²SCAN_eV": {"double_zeta": 256.5, "triple_zeta": 256.3, "quadruple_zeta": 256.2}, "triple_over_quadruple_in_%": 0.0}, {"distance_Å": 0.7, "r²SCAN_eV": {"double_zeta": 23.37, "triple_zeta": 23.26, "quadruple_zeta": 23.19}, "triple_over_quadruple_in_%": 0.3}, {"distance_Å": 1.1, "r²SCAN_eV": {"double_zeta": 2.102, "triple_zeta": 2.108, "quadruple_zeta": 2.103}, "triple_over_quadruple_in_%": 0.2}], "against_VASP": {"about": "How close VASP's PAW files can come. These are other runs than those above: r²SCAN without spin and with Fermi smearing of 0.3 eV, for the pair and its atoms, so that both codes treat spin and occupations alike. The values are free energies. VASP had its PBE-made files, a cubic box of 11 Å and the stated cutoff. Its error is against PySCF with all electrons, and includes those of its frozen cores, its overlapping spheres, its cutoff and its box, and that of PySCF's basis. The box's reached 3.5% in tests with Cs, at 3 eV. VASP's error is given as a percentage only where the all-electron repulsion is over 3 eV. A null is a run that didn't converge or finish, as VASP's may not where its spheres overlap far.", "values": [{"distance_Å": 0.3, "all_electrons_eV": 255.1, "VASP_eV": {"H and Ti at 400 eV": 124.5, "H and Ti_pv at 400 eV": 245.3, "H_h_GW and Ti_sv_GW at 900 eV": 265.4}, "error_in_%": {"H and Ti at 400 eV": -51.2, "H and Ti_pv at 400 eV": -3.8, "H_h_GW and Ti_sv_GW at 900 eV": 4.1}}, {"distance_Å": 0.35, "all_electrons_eV": 178.6, "VASP_eV": {"H and Ti at 400 eV": 98.17, "H and Ti_pv at 400 eV": 182.5, "H_h_GW and Ti_sv_GW at 900 eV": 192.4}, "error_in_%": {"H and Ti at 400 eV": -45.0, "H and Ti_pv at 400 eV": 2.2, "H_h_GW and Ti_sv_GW at 900 eV": 7.7}}, {"distance_Å": 0.4, "all_electrons_eV": 126.9, "VASP_eV": {"H and Ti at 400 eV": 78.73, "H and Ti_pv at 400 eV": 137.5, "H_h_GW and Ti_sv_GW at 900 eV": 140.5}, "error_in_%": {"H and Ti at 400 eV": -38.0, "H and Ti_pv at 400 eV": 8.3, "H_h_GW and Ti_sv_GW at 900 eV": 10.7}}, {"distance_Å": 0.45, "all_electrons_eV": 91.54, "VASP_eV": {"H and Ti at 400 eV": 63.84, "H and Ti_pv at 400 eV": 104.5, "H_h_GW and Ti_sv_GW at 900 eV": 103.1}, "error_in_%": {"H and Ti at 400 eV": -30.3, "H and Ti_pv at 400 eV": 14.1, "H_h_GW and Ti_sv_GW at 900 eV": 12.6}}, {"distance_Å": 0.5, "all_electrons_eV": 66.96, "VASP_eV": {"H and Ti at 400 eV": 52.14, "H and Ti_pv at 400 eV": 79.78, "H_h_GW and Ti_sv_GW at 900 eV": 75.7}, "error_in_%": {"H and Ti at 400 eV": -22.1, "H and Ti_pv at 400 eV": 19.1, "H_h_GW and Ti_sv_GW at 900 eV": 13.1}}, {"distance_Å": 0.6, "all_electrons_eV": 37.23, "VASP_eV": {"H and Ti at 400 eV": 35.06, "H and Ti_pv at 400 eV": 46.85, "H_h_GW and Ti_sv_GW at 900 eV": 41.11}, "error_in_%": {"H and Ti at 400 eV": -5.8, "H and Ti_pv at 400 eV": 25.8, "H_h_GW and Ti_sv_GW at 900 eV": 10.4}}, {"distance_Å": 0.7, "all_electrons_eV": 21.46, "VASP_eV": {"H and Ti at 400 eV": 23.35, "H and Ti_pv at 400 eV": 27.4, "H_h_GW and Ti_sv_GW at 900 eV": 22.71}, "error_in_%": {"H and Ti at 400 eV": 8.8, "H and Ti_pv at 400 eV": 27.7, "H_h_GW and Ti_sv_GW at 900 eV": 5.8}}, {"distance_Å": 0.8, "all_electrons_eV": 12.4, "VASP_eV": {"H and Ti at 400 eV": 14.95, "H and Ti_pv at 400 eV": 15.59, "H_h_GW and Ti_sv_GW at 900 eV": 12.69}, "error_in_%": {"H and Ti at 400 eV": 20.6, "H and Ti_pv at 400 eV": 25.7, "H_h_GW and Ti_sv_GW at 900 eV": 2.3}}, {"distance_Å": 0.9, "all_electrons_eV": 6.781, "VASP_eV": {"H and Ti at 400 eV": 8.825, "H and Ti_pv at 400 eV": 8.297, "H_h_GW and Ti_sv_GW at 900 eV": 6.821}, "error_in_%": {"H and Ti at 400 eV": 30.1, "H and Ti_pv at 400 eV": 22.4, "H_h_GW and Ti_sv_GW at 900 eV": 0.6}}, {"distance_Å": 1.0, "all_electrons_eV": 3.09, "VASP_eV": {"H and Ti at 400 eV": 4.407, "H and Ti_pv at 400 eV": 3.745, "H_h_GW and Ti_sv_GW at 900 eV": 3.086}, "error_in_%": {"H and Ti at 400 eV": 42.6, "H and Ti_pv at 400 eV": 21.2, "H_h_GW and Ti_sv_GW at 900 eV": -0.1}}, {"distance_Å": 1.1, "all_electrons_eV": 0.591, "VASP_eV": {"H and Ti at 400 eV": 1.329, "H and Ti_pv at 400 eV": 0.874, "H_h_GW and Ti_sv_GW at 900 eV": 0.586}}, {"distance_Å": 1.2, "all_electrons_eV": -1.104, "VASP_eV": {"H and Ti at 400 eV": -0.73, "H and Ti_pv at 400 eV": -0.97, "H_h_GW and Ti_sv_GW at 900 eV": -1.107}}, {"distance_Å": 1.3, "all_electrons_eV": -2.23, "VASP_eV": {"H and Ti at 400 eV": -2.053, "H and Ti_pv at 400 eV": -2.156, "H_h_GW and Ti_sv_GW at 900 eV": -2.232}}, {"distance_Å": 1.4, "all_electrons_eV": -2.949, "VASP_eV": {"H and Ti at 400 eV": -2.868, "H and Ti_pv at 400 eV": -2.902, "H_h_GW and Ti_sv_GW at 900 eV": -2.949}}]}, "notes_on_the_results": {"doubts": ["At 1.3 Å a coupled-cluster amplitude is over 0.25, so one determinant describes the pair poorly, and MP2 and CCSD(T) are less sure there."]}, "run_times": ["a free atom's levels in PySCF, in r²SCAN and then Hartree–Fock, to choose its frozen core, 2 runs (1 atoms): 2 to 5 s each on 16 vCPUs (AMD EPYC).", "all-electron runs of a free atom in PySCF: a search of its configurations in r²SCAN, and then LDA, PBE0, ωB97M-V, Hartree–Fock, MP2 and CCSD(T), 2 runs (1 atoms): 9 to 155 s each on 16 vCPUs (AMD EPYC).", "all-electron runs of the pair at each distance in PySCF: a search of its configurations in r²SCAN, and then LDA, PBE0, ωB97M-V, Hartree–Fock, MP2 and CCSD(T) (2 atoms): 2,095 s on 16 vCPUs (AMD EPYC).", "a search of the pair's configurations, in all-electron Hartree–Fock in PySCF (2 atoms): 140 s on 16 vCPUs (AMD EPYC).", "all-electron runs of a free atom in PySCF, from each high-spin filling of its s and d orbitals: r²SCAN, LDA, PBE0, ωB97M-V, Hartree–Fock, MP2 and CCSD(T) (1 atoms): 157 s on 16 vCPUs (AMD EPYC).", "all-electron r²SCAN single points without spin in PySCF, of the pair and its atoms (2 atoms): 40 s on 16 vCPUs (AMD EPYC)."]}